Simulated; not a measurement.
{"series": "GaN with 8 Zn on cation sites and 8 X on cation sites, in a cell of 48 formula units, as a film at -2% strain", "what_changes": "the element X", "about": "These values are gathered from the members' own records, and the series may have further members that aren't given here. A pair of members is compared in the methods that have both. The methods disagree on it if two put it in opposite orders, each by more than any stated margin, and it's otherwise too close to tell if one is within that margin. Signs are counted likewise. A percentage is null where the mean size is within the margin. Agreement between methods doesn't show that they're right.", "quantities": [{"quantity": "the wurtzite phase's gap, in eV", "methods_and_checks": ["DFT, from structures that the learned potential PET-MAD proposed. Each semilocal functional has its own relaxations, and any other method is a single point on those of r²SCAN+rVV10. A film is a bulk cell, strained from its own composition's stress-free wurtzite phase. The gap counts a defect's level. The nearest checks against measurements follow. The HSE06 gap, against AlScN, AlBN, AlYN and ZnMgO films: 12% off on 13 values (mark 10%); the changes are 39% off; 7 of 8 go the right way. This missed our marks."], "members": [{"member": "Ti", "r²SCAN+rVV10": 1.44, "r²SCAN": 1.46, "PBEsol": 1.2, "LDA": 1.14, "HSE06": 2.33}, {"member": "Zr", "r²SCAN+rVV10": 1.76, "r²SCAN": 1.77, "PBEsol": 1.35, "LDA": 1.5, "HSE06": 2.61}, {"member": "Hf", "r²SCAN+rVV10": 1.69, "r²SCAN": 1.71, "PBEsol": 1.28, "LDA": 1.45, "HSE06": 2.55}, {"member": "Si", "r²SCAN+rVV10": 1.75, "r²SCAN": 1.75, "PBEsol": 1.3, "LDA": 1.5, "HSE06": 2.72}], "agreement": {"margin": 0.03, "all methods": {"on_each_member's_sign": {"agree": 4, "disagree": 0}, "on_each_pair's_order": {"agree": 4, "disagree": 1, "too_close_to_tell": 1}}, "r²SCAN against r²SCAN+rVV10": {"on_each_member's_sign": {"agree": 4, "disagree": 0}, "on_each_pair's_order": {"agree": 5, "disagree": 0, "too_close_to_tell": 1}, "mean_difference": 0.0125, "mean_absolute_difference_as_percent_of_the_mean_size": 0.8, "mean_absolute_difference_in_changes_between_members_as_percent_of_their_mean_size": 6.9}, "PBEsol against r²SCAN+rVV10": {"on_each_member's_sign": {"agree": 4, "disagree": 0}, "on_each_pair's_order": {"agree": 4, "disagree": 0, "too_close_to_tell": 2}, "mean_difference": -0.377, "mean_absolute_difference_as_percent_of_the_mean_size": 22.7, "mean_absolute_difference_in_changes_between_members_as_percent_of_their_mean_size": 61.8}, "LDA against r²SCAN+rVV10": {"on_each_member's_sign": {"agree": 4, "disagree": 0}, "on_each_pair's_order": {"agree": 5, "disagree": 0, "too_close_to_tell": 1}, "mean_difference": -0.263, "mean_absolute_difference_as_percent_of_the_mean_size": 15.8, "mean_absolute_difference_in_changes_between_members_as_percent_of_their_mean_size": 18.6}, "HSE06 against r²SCAN+rVV10": {"on_each_member's_sign": {"agree": 4, "disagree": 0}, "on_each_pair's_order": {"agree": 5, "disagree": 0, "too_close_to_tell": 1}, "mean_difference": 0.893, "mean_absolute_difference_as_percent_of_the_mean_size": 53.8, "mean_absolute_difference_in_changes_between_members_as_percent_of_their_mean_size": 38.2}}}, {"quantity": "the barrier to uniform reversal by the layered hexagonal structure, in meV per formula unit", "methods_and_checks": ["DFT, from structures that the learned potential PET-MAD proposed. Each semilocal functional has its own relaxations, and any other method is a single point on those of r²SCAN+rVV10. A film is a bulk cell, strained from its own composition's stress-free wurtzite phase. A barrier is its top over the starting state, so it leaves out the larger climb from any lower structure on the way. Barriers have no measured values. The nearest checks against measurements follow, for r²SCAN+rVV10. The steepest slope of a uniform reversal's energy against its polarisation, in stress-free cells, against alloy films' coercive fields: 4.0 times as large on 9 values (mark 50%). This missed our marks. In clamped AlScN it's 6 times. Films switch by nuclei and moving walls. That slope's relative changes, against those of coercive fields: the changes are 39% off; 12 of 14 go the right way. This met our marks."], "members": [{"member": "Ti", "r²SCAN+rVV10": 519.3, "r²SCAN": 507.6, "PBEsol": 489.3, "LDA": 515.3, "HSE06": 519.4}, {"member": "Zr", "r²SCAN+rVV10": 460.6, "r²SCAN": 449.3, "PBEsol": 433.9, "LDA": 457.6, "HSE06": 458.2}, {"member": "Hf", "r²SCAN+rVV10": 474.9, "r²SCAN": 463.4, "PBEsol": 447.9, "LDA": 473.3, "HSE06": 475.5}, {"member": "Si", "r²SCAN+rVV10": 643.2, "r²SCAN": 624.2, "PBEsol": 605.0, "LDA": 638.9, "HSE06": 637.7}], "agreement": {"margin": 2.0, "all methods": {"on_each_member's_sign": {"agree": 4, "disagree": 0}, "on_each_pair's_order": {"agree": 6, "disagree": 0}}, "r²SCAN against r²SCAN+rVV10": {"on_each_member's_sign": {"agree": 4, "disagree": 0}, "on_each_pair's_order": {"agree": 6, "disagree": 0}, "mean_difference": -13.4, "mean_absolute_difference_as_percent_of_the_mean_size": 2.6, "mean_absolute_difference_in_changes_between_members_as_percent_of_their_mean_size": 3.9}, "PBEsol against r²SCAN+rVV10": {"on_each_member's_sign": {"agree": 4, "disagree": 0}, "on_each_pair's_order": {"agree": 6, "disagree": 0}, "mean_difference": -30.5, "mean_absolute_difference_as_percent_of_the_mean_size": 5.8, "mean_absolute_difference_in_changes_between_members_as_percent_of_their_mean_size": 6.3}, "LDA against r²SCAN+rVV10": {"on_each_member's_sign": {"agree": 4, "disagree": 0}, "on_each_pair's_order": {"agree": 6, "disagree": 0}, "mean_difference": -3.23, "mean_absolute_difference_as_percent_of_the_mean_size": 0.6, "mean_absolute_difference_in_changes_between_members_as_percent_of_their_mean_size": 1.5}, "HSE06 against r²SCAN+rVV10": {"on_each_member's_sign": {"agree": 4, "disagree": 0}, "on_each_pair's_order": {"agree": 6, "disagree": 0}, "mean_difference": -1.8, "mean_absolute_difference_as_percent_of_the_mean_size": 0.4, "mean_absolute_difference_in_changes_between_members_as_percent_of_their_mean_size": 3.5}}}, {"quantity": "the barrier on the lowest free path found, in meV per formula unit", "methods_and_checks": ["DFT, from structures that the learned potential PET-MAD proposed. Each semilocal functional has its own relaxations, and any other method is a single point on those of r²SCAN+rVV10. A film is a bulk cell, strained from its own composition's stress-free wurtzite phase. A barrier is its top over the starting state, so it leaves out the larger climb from any lower structure on the way. On a free path the rows of atoms needn't reverse in step, so its barrier depends on the cell's size. The main method is r²SCAN+rVV10. The other methods have only the saddle that is highest in the main one. Barriers have no measured values. The nearest checks against measurements follow, for r²SCAN+rVV10. The steepest slope of a uniform reversal's energy against its polarisation, in stress-free cells, against alloy films' coercive fields: 4.0 times as large on 9 values (mark 50%). This missed our marks. In clamped AlScN it's 6 times. Films switch by nuclei and moving walls. That slope's relative changes, against those of coercive fields: the changes are 39% off; 12 of 14 go the right way. This met our marks."], "members": [{"member": "Ti", "r²SCAN+rVV10": 108.8, "r²SCAN": 102.1, "PBEsol": 101.1, "LDA": 108.4, "HSE06": 98.4}, {"member": "Zr", "r²SCAN+rVV10": 103.4, "r²SCAN": 96.5, "PBEsol": 97.0, "LDA": 103.9, "HSE06": 92.8}, {"member": "Hf", "r²SCAN+rVV10": 105.8, "r²SCAN": 98.7, "PBEsol": 98.9, "LDA": 106.4, "HSE06": 94.5}, {"member": "Si", "r²SCAN+rVV10": 121.2, "r²SCAN": 114.6, "PBEsol": 113.8, "LDA": 121.7, "HSE06": 112.1}], "agreement": {"margin": 2.0, "all methods": {"on_each_member's_sign": {"agree": 4, "disagree": 0}, "on_each_pair's_order": {"agree": 4, "disagree": 0, "too_close_to_tell": 2}}, "r²SCAN against r²SCAN+rVV10": {"on_each_member's_sign": {"agree": 4, "disagree": 0}, "on_each_pair's_order": {"agree": 6, "disagree": 0}, "mean_difference": -6.83, "mean_absolute_difference_as_percent_of_the_mean_size": 6.2, "mean_absolute_difference_in_changes_between_members_as_percent_of_their_mean_size": 3.0}, "PBEsol against r²SCAN+rVV10": {"on_each_member's_sign": {"agree": 4, "disagree": 0}, "on_each_pair's_order": {"agree": 5, "disagree": 0, "too_close_to_tell": 1}, "mean_difference": -7.1, "mean_absolute_difference_as_percent_of_the_mean_size": 6.5, "mean_absolute_difference_in_changes_between_members_as_percent_of_their_mean_size": 7.8}, "LDA against r²SCAN+rVV10": {"on_each_member's_sign": {"agree": 4, "disagree": 0}, "on_each_pair's_order": {"agree": 5, "disagree": 0, "too_close_to_tell": 1}, "mean_difference": 0.3, "mean_absolute_difference_as_percent_of_the_mean_size": 0.5, "mean_absolute_difference_in_changes_between_members_as_percent_of_their_mean_size": 5.3}, "HSE06 against r²SCAN+rVV10": {"on_each_member's_sign": {"agree": 4, "disagree": 0}, "on_each_pair's_order": {"agree": 5, "disagree": 0, "too_close_to_tell": 1}, "mean_difference": -10.4, "mean_absolute_difference_as_percent_of_the_mean_size": 9.4, "mean_absolute_difference_in_changes_between_members_as_percent_of_their_mean_size": 12.1}}}, {"quantity": "the polarisation that reverses by the layered hexagonal structure, in μC/cm²", "methods_and_checks": ["DFT, from structures that the learned potential PET-MAD proposed. Each semilocal functional has its own relaxations, and any other method is a single point on those of r²SCAN+rVV10. A film is a bulk cell, strained from its own composition's stress-free wurtzite phase. The nearest checks against measurements follow, for r²SCAN+rVV10. The polarisation, against the remanent one of AlScN, AlBN, AlYN, AlGdN, GaScN and ZnMgO films: 7% off on 15 values (mark 10%); the changes are 37% off; 6 of 6 go the right way. This met our marks."], "members": [{"member": "Ti", "r²SCAN+rVV10": 138.7, "r²SCAN": 137.8, "PBEsol": 138.6, "LDA": 141.6}, {"member": "Zr", "r²SCAN+rVV10": 131.2, "r²SCAN": 130.6, "PBEsol": 131.3, "LDA": 133.7}, {"member": "Hf", "r²SCAN+rVV10": 132.8, "r²SCAN": 132.1, "PBEsol": 132.8, "LDA": 135.6}, {"member": "Si", "r²SCAN+rVV10": 145.7, "r²SCAN": 144.7, "PBEsol": 145.3, "LDA": 148.5}], "agreement": {"margin": 0.3, "all methods": {"on_each_member's_sign": {"agree": 4, "disagree": 0}, "on_each_pair's_order": {"agree": 6, "disagree": 0}}, "r²SCAN against r²SCAN+rVV10": {"on_each_member's_sign": {"agree": 4, "disagree": 0}, "on_each_pair's_order": {"agree": 6, "disagree": 0}, "mean_difference": -0.8, "mean_absolute_difference_as_percent_of_the_mean_size": 0.6, "mean_absolute_difference_in_changes_between_members_as_percent_of_their_mean_size": 2.8}, "PBEsol against r²SCAN+rVV10": {"on_each_member's_sign": {"agree": 4, "disagree": 0}, "on_each_pair's_order": {"agree": 6, "disagree": 0}, "mean_difference": -0.1, "mean_absolute_difference_as_percent_of_the_mean_size": 0.1, "mean_absolute_difference_in_changes_between_members_as_percent_of_their_mean_size": 3.2}, "LDA against r²SCAN+rVV10": {"on_each_member's_sign": {"agree": 4, "disagree": 0}, "on_each_pair's_order": {"agree": 6, "disagree": 0}, "mean_difference": 2.75, "mean_absolute_difference_as_percent_of_the_mean_size": 2.0, "mean_absolute_difference_in_changes_between_members_as_percent_of_their_mean_size": 2.4}}}]}